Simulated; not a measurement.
{"formula": "Sr2IrCuAl4", "space_group": "Amm2", "property": "electric field gradients and quadrupole couplings", "method": {"name": "r²SCAN", "program": "dft", "known_error": "These runs use's own PAW data, which differ from the ground state's."}, "notes": ["The gradients are for atoms at rest. Vzz is the tensor's principal value of largest size. A coupling is the size of eQVzz/h, for the isotope's tabulated quadrupole moment Q (Stone, IAEA, INDC(NDS)-0833, 2021). A site's number counts its element's sites in the structure's order.", "Spin–orbit coupling is left out, which can move the gradients at and beside Ir. In our tests it moved some heavy elements' by next to nothing, and Bi's in Bi₂Se₃ by over half."], "caution": "Some of these results are doubtful; see the notes after them.", "values": {"sites": {"Sr1": {"Vzz_1e21_V_per_m2": -9.11, "asymmetry": 0.66, "isotope": "87Sr", "quadrupole_coupling_size_MHz": 67.2, "highest_NQR_line_MHz": 10.8}, "Sr2": {"Vzz_1e21_V_per_m2": 6.0, "asymmetry": 0.85, "isotope": "87Sr", "quadrupole_coupling_size_MHz": 44.2, "highest_NQR_line_MHz": 6.92}, "Ir": {"Vzz_1e21_V_per_m2": 21.8, "asymmetry": 0.11, "Vzz_axis": "along c", "isotope": "191Ir", "quadrupole_coupling_size_MHz": 429, "highest_NQR_line_MHz": 215}, "Cu": {"Vzz_1e21_V_per_m2": -1.81, "asymmetry": 0.6, "isotope": "63Cu", "quadrupole_coupling_size_MHz": 9.63, "highest_NQR_line_MHz": 5.1}, "Al1": {"Vzz_1e21_V_per_m2": 3.48, "asymmetry": 0.42, "isotope": "27Al", "quadrupole_coupling_size_MHz": 12.3, "highest_NQR_line_MHz": 3.58}, "Al2": {"Vzz_1e21_V_per_m2": 2.66, "asymmetry": 0.65, "isotope": "27Al", "quadrupole_coupling_size_MHz": 9.42, "highest_NQR_line_MHz": 2.64}}}, "structure": {"cell": {"a": 7.276, "b": 4.17, "c": 11.504}, "sites": [["Sr", "2a", 0, 0, 0], ["Sr", "2b", 0.5, 0, 0.0938], ["Ir", "2a", 0, 0, 0.2682], ["Cu", "2b", 0.5, 0, 0.8225], ["Al", "4c", 0.1877, 0, 0.7303], ["Al", "4c", 0.3126, 0, 0.3665]], "relaxed_in": "r²SCAN", "starting_structure": "a calculated one from the Open Quantum Materials Database"}, "ground_state": {"method": "r²SCAN", "program": "dft", "energy_above_hull_meV_per_atom": 4, "magnetic_order": "none"}, "notes_on_the_results": {"notes": ["By Löwdin's projections in the DFT code, Ir's d orbitals hold 8.27 electrons, and dxy + dx²−y² − (dxz + dyz)/2 − dz² is −0.12, with z along the axis of Vzz. These counts move charge from anions to cations, so they compare only between sites with like neighbours, and to about 0.03 electron. A positive imbalance makes Vzz more positive, but uneven p orbitals, which aren't counted, often outweigh it.", "The gradient at Ir is less sure than the known error says.", "At Sr1, Sr2, Cu, Al1 and Al2, a coarser mesh of k-points may change the gradient by up to a quarter, or by 0.04 × 10²¹ V/m² where it is small.", "Where the asymmetry is near 1, Vzz's sign and axis say little."]}, "run_times": {"this_property": ["r²SCAN single point with electric field gradients (8 atoms, 2,240 k-points): 4.5 min on 4 vCPUs (Intel Xeon).", "r²SCAN single point with electric field gradients on a coarser k-mesh as a check (8 atoms, 1,120 k-points): 35 s on 4 vCPUs (Intel Xeon).", "r²SCAN single point (8 atoms, 540 k-points): 31 s on 4 vCPUs (AMD EPYC).", "Together these used 22 vCPU-minutes."]}}